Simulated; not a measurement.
{"formula": "YCoTeO6", "space_group": "P-31c", "property": "electronic permittivity and Born charges", "method": {"name": "HSE06 perturbation theory, with the ions held, on the structure from r²SCAN+U (U = 2.3 eV on Co)", "program": "dft", "known_error": "In our tests of HSE06 on 19 crystals without moments, the electronic permittivity was typically 2% from the measured one, and at worst 35% too low."}, "notes": ["The indices and the reflectance, at normal incidence, hold well below the gap and above the vibrations, and the polarisability is by Clausius and Mossotti's relation. A single permittivity is a mean over directions, and the single index and the reflectance follow from the mean electronic permittivity. The principal indices are listed lowest first, and the birefringence is their spread.", "Tensors have x along a and y in the plane of a and b, and a Born tensor is that of the atom at its site's listed position, with a row for each direction of the field.", "The structure's stability wasn't tested in HSE06.", "The values leave out spin–orbit coupling.", "The remaining notes are on the crystal's structure and ground state.", "In a compound of low-spin Fe, Co or Ni without moments, the gap in r²SCAN+U can be too wide as well as too narrow."], "values": {"electronic_permittivity": 4.03, "refractive_index": 2.01, "principal_refractive_indices": [1.88, 2.067, 2.067], "birefringence": 0.187, "reflectance_below_the_gap": 0.112, "electronic_polarisability_Å3_per_formula_unit": 12.8, "electronic_permittivity_tensor": [[4.27, 0, 0], [0, 4.27, 0], [0, 0, 3.53]], "born_charges_e": [{"site": "Y", "mean": 4.33, "tensor": [[3.96, -0.03, 0], [0.03, 3.96, 0], [0, 0, 5.05]]}, {"site": "Co", "mean": 2.29, "tensor": [[2.69, 0, 0], [0, 2.69, 0], [0, 0, 1.5]]}, {"site": "Te", "mean": 5.07, "tensor": [[5.77, 0, 0], [0, 5.77, 0], [0, 0, 3.67]]}, {"site": "O", "mean": -1.95, "tensor": [[-2.1, -0.2, 0.24], [-0.3, -2.04, -0.67], [0.38, -0.67, -1.7]]}]}, "structure": {"cell": {"a": 5.005, "c": 9.824}, "sites": [["Y", "2b", 0, 0, 0], ["Co", "2c", "1/3", "2/3", 0.25], ["Te", "2d", "2/3", "1/3", 0.25], ["O", "12i", 0.0021, 0.3646, 0.1418]], "relaxed_in": "r²SCAN+U (U = 2.3 eV on Co)", "starting_structure": "a guess, made by putting other elements into another crystal's structure, and relaxing or resizing it with learned potentials"}, "ground_state": {"method": "r²SCAN+U", "program": "dft", "energy_above_hull_meV_per_atom": 0, "magnetic_order": "none"}, "run_times": {"this_property": ["HSE06 single point (18 atoms, 12 k-points): 11 s on 16 vCPUs (AMD EPYC).", "HSE06 DFPT permittivity and Born charges with their ground state (18 atoms, 12 k-points, further k-points of its own for the field's response): 37 s on 16 vCPUs (AMD EPYC).", "Together these used 13 vCPU-minutes."]}}